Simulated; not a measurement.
{"title": "PF₃ breaking its P–F bond, on bare In₀.₅Ga₀.₅As(110)", "sort": "an etchant's dissociation", "process": "chemical etching, by neutral molecules or atoms in a vacuum, with no ions, light or solvent", "equation": "the surface + PF₃(g) → F (on 1 Ga) + PF₂ (on 1 As)", "notation": "A star marks an atom that is bound to the rest of the solid, a dot a dangling bond, and (g) one molecule or atom in the gas.", "surface": "bare In₀.₅Ga₀.₅As(110).", "molecules": ["PF₃, phosphorus trifluoride"], "series": [{"series": "A molecule breaks one of its bonds on a bare surface (the surface: bare In₀.₅Ga₀.₅As(110))", "what_changes": "the etchant", "here": "PF₃"}, {"series": "A molecule breaks one of its bonds on a bare surface (the etchant: PF₃)", "what_changes": "the surface and its site", "here": "bare In₀.₅Ga₀.₅As(110)"}], "method": {"slab": "The slab was cut from the bulk crystal, with 5 atomic layers and a bare, relaxed back. The lowest 2 are held. For this record DFT relaxed all but the 24 held atoms of the slab's 60 (Ga₁₅In₁₅As₃₀), in a periodic cell of 10.16 by 14.35 Å at 90° (1.46 nm²) that is 25 Å high. The cell's sides and the held atoms' places were set beforehand, with our DFT code, another plane-wave PAW code.", "dft": "Plane-wave PAW DFT in VASP 6.6.1, with a cutoff of 500 eV, a 2×2 mesh of k-points shifted from Γ by 0.5 and 0.5 of a step, Gaussian smearing of 0.01 eV and a dipole correction. Each gas is one molecule in a box, at the same cutoff. The PAW datasets are VASP's As_GW, As_d, F_GW_new, Ga_d, In_d and P_h, whose projectors are applied in real space on slabs. Of an element's two, the one with the d shell as valence is for its atoms in the bonds that the search named, those that leave, those bound to N, O or F before the step, and a gas's. Structures were converged on r²SCAN+rVV10's own forces, to 0.045 eV/Å unless a doubt says otherwise, by our optimiser, in which a learned potential only chooses the next point. Each energy is then a single point from a fresh start, with its total moment held at a whole number. Where a closed shell on a slab had orbitals that polarise easily, or a narrow gap, a start with opposed moments was tried too, and a triplet if that won, if the gap was narrow or, in r²SCAN+rVV10, if one atom had filled and empty levels close together. A molecule with a small gap was tried at other total moments. Other methods began from r²SCAN+rVV10's moments, and on a slab kept an open shell's total. The lowest state is given, and that search can miss a lower one. The values in HSE06-D3(BJ), rev-vdW-DF2 and RPBE are such single points on r²SCAN+rVV10's structures, and not those methods' own minima or saddles. RPBE has no dispersion term, so can put a state that dispersion binds, as it does a large adsorbed molecule, far too high. Short launches in RPBE start each run, seed its spins, and print the charges of r²SCAN+rVV10's orbitals, which they then hold still. Their energies and forces, of which VASP can warn, aren't used. HSE06's exact exchange is on VASP's coarser grid (PRECFOCK = Fast), which by an estimate puts about 1% of such cases off by 0.02 to 0.05 eV, or over 10% of a small value.", "search": "Paths were searched with the potential PET-MAD (PET-MAD-S 1.6, learned from r²SCAN without spin), with D3(BJ) added. From 12 choices of reacting atoms it relaxed 105 poses with the bonds half made, tried to climb from 16 of them to saddles, and drove the bonds from 10 other starts, and found 22 paths, repeats included. The choices were of these sorts: with only F drawn to In; with only F drawn to Ga; with F drawn to In and P to As; with F drawn to Ga and P to As; with F drawn to In and P to Ga; with F drawn to Ga and P to In. 6 of the lowest paths were then tried in DFT. The record gives one that runs downhill from the gas if there is one, and otherwise the lowest, preferring those without side reactions. Each saddle has a negative curvature in DFT, and was followed down on both sides. A lower path, or another reaction altogether, may exist. Any barrier between the gas and the path's start wasn't searched for in DFT. Beside those counts, a second search from 40 new starts, with another learned potential, offered DFT two further paths. The lowest product was sought from poses of the whole gas, and then by 193 relaxations in another learned potential, with the fragments set down at random sites or as in like cases' products. DFT relaxed 4 of the forms that those searches gave. The times that are listed leave out those searches' runs on the potentials.", "zero_point_terms": "They are harmonic, from the vibrations of 11 atoms at and around the reacting bonds, with all the others held. DFT's are from central differences of 0.03 Å, which soften the turning of an X–H, so that a free H₂'s or HF's reads up to about 200i cm⁻¹. "}, "known_errors": ["This sort of step hasn't been checked against measurements. Where 17 saddles from the same search were set against experiments, mostly for small molecules on silicon and metals, r²SCAN+rVV10's energy from the gas was off by 0.38 eV on average (70% of their mean size), and too low in 16. These checks, and any counts of repeated searches, are from calculations in our DFT code, another code. The quickest 26 of 28 steps that were searched afresh in both codes had the same sort of outcome, though in one a search found only a part of the path. Their r²SCAN+rVV10 barriers and other energies differed by a mean 0.018 eV (under 2%), and by at most 0.05 eV but for two reaction energies (0.13 and 0.28 eV), whose searches probably found different products. The other 2 weren't compared.", "In a random 44 steps with a whole barrier, a harder search from another seed moved that by a mean 0.04 eV (3%), and lowered no highest saddle by over 0.05 eV, but in two it found only a barrier 0.3 or 0.5 eV (5 or 48%) higher. Of eight with a partial or stray path, it lowered one by 1.05 eV (75% of those barriers' mean). Of 11 with no barrier, it gave a saddle in one. ", "Energies are electronic ones, extrapolated to no smearing, with no zero-point, thermal or entropy terms and no spin–orbit coupling. They hold for this slab and coverage, and the slab's size wasn't varied for this case.", "The usual search tries only some starts, at nearby pairs of sites, so for a dissociation it can miss a much easier route, such as an attack from another side or by a farther atom."], "doubts": ["The alloy is modelled as ordered, with alternate cube planes of In and Ga, so that the two alternate along the face's chains."], "reacting_bonds": {"mechanism_searched": "One P–F bond parts. The halves were drawn towards open atoms of the surface, but are free to end anywhere, or to part further.", "site_and_mechanism": "with F drawn to Ga and P to In", "bonds_to_break": ["F62–P61"], "pairs_that_the_search_drew_together": ["Ga55–F62", "In53–P61"]}, "outcome": "One saddle was found on the path. The lowest product found with no other bond of the gas parted is another form of F (on 1 Ga) + PF₂ (on 1 As).", "values": [{"quantity": "barrier", "definition": "The energy of the saddle less that of intermediate 1.", "eV": {"r²SCAN+rVV10": 0.55, "HSE06-D3(BJ)": 0.6, "rev-vdW-DF2": 0.4, "RPBE": 0.62}, "agreement": "The slab's 3 methods with dispersion span 0.20 eV, or 36% of r²SCAN+rVV10's value.", "zero_point_term_to_add_eV": {"r²SCAN+rVV10": -0.04}}, {"quantity": "saddle's energy from the gas", "definition": "The energy of the saddle less that of the reactants apart. It's negative where the saddle lies below the gas's level.", "eV": {"r²SCAN+rVV10": 0.02, "HSE06-D3(BJ)": 0.04, "rev-vdW-DF2": 0.07, "RPBE": 0.78}, "agreement": "The slab's 3 methods with dispersion agree on the sign, and span 0.05 eV.", "zero_point_term_to_add_eV": {"r²SCAN+rVV10": 0.0}}, {"quantity": "reverse barrier", "definition": "The energy of the saddle less that of the path's end.", "eV": {"r²SCAN+rVV10": 0.18, "HSE06-D3(BJ)": 0.2, "rev-vdW-DF2": 0.18, "RPBE": 0.33}, "agreement": "The slab's 3 methods with dispersion span 0.02 eV, or 11% of r²SCAN+rVV10's value.", "zero_point_term_to_add_eV": {"r²SCAN+rVV10": 0.0}}, {"quantity": "largest rise", "definition": "Each method's own largest rise from one state to a later one, between the reactants and the products, among the states that it calculated. In r²SCAN+rVV10 it's from intermediate 1 to the saddle.", "eV": {"r²SCAN+rVV10": 0.55, "HSE06-D3(BJ)": 0.6, "rev-vdW-DF2": 0.4, "RPBE": 0.78}, "agreement": "The slab's 3 methods with dispersion span 0.20 eV, or 36% of r²SCAN+rVV10's value.", "zero_point_term_to_add_eV": {"r²SCAN+rVV10": -0.04}}, {"quantity": "adsorption energy", "definition": "The energy of intermediate 1 less that of the reactants apart. It's negative where the gas binds, before it reacts. Only places near the reacting sites were searched.", "eV": {"r²SCAN+rVV10": -0.53, "HSE06-D3(BJ)": -0.56, "rev-vdW-DF2": -0.33, "RPBE": 0.16}, "agreement": "The slab's 3 methods with dispersion agree on the sign, and span 0.23 eV, or 43% of r²SCAN+rVV10's value. RPBE, without dispersion, has the opposite sign to r²SCAN+rVV10.", "zero_point_term_to_add_eV": {"r²SCAN+rVV10": 0.03}}, {"quantity": "reaction energy", "definition": "The energy of the path's end less that of the reactants apart. It's negative where the step releases energy. The product is the minimum in which this path ends, and may not be the lowest.", "eV": {"r²SCAN+rVV10": -0.16, "HSE06-D3(BJ)": -0.16, "rev-vdW-DF2": -0.11, "RPBE": 0.46}, "agreement": "The slab's 3 methods with dispersion agree on the sign, and span 0.05 eV, or 31% of r²SCAN+rVV10's value. RPBE, without dispersion, has the opposite sign to r²SCAN+rVV10.", "zero_point_term_to_add_eV": {"r²SCAN+rVV10": -0.01}}, {"quantity": "reaction energy to the lowest product found", "definition": "The energy of the same bond's splitting, to the lowest product of a separate search over sites and conformers, which a learned potential proposed and DFT relaxed. No path to that product was calculated. This case's series take this value. In it P61 is bonded to F63, F64 and As49; F62 is bonded to Ga55.", "eV": {"r²SCAN+rVV10": -0.38, "HSE06-D3(BJ)": -0.44, "rev-vdW-DF2": -0.3, "RPBE": 0.23}, "agreement": "The slab's 3 methods with dispersion agree on the sign, and span 0.14 eV, or 37% of r²SCAN+rVV10's value. RPBE, without dispersion, has the opposite sign to r²SCAN+rVV10."}], "rate_constants": {"about": "log₁₀ of rates in s⁻¹ over one saddle at one site, by harmonic transition-state theory. Each takes its method's energies, and r²SCAN+rVV10's quantum vibrations of the atoms that the zero-point terms cover, with those under 50 cm⁻¹ raised to that. The spread is that of the methods with dispersion. It isn't the whole error, since tunnelling, other paths, anharmonic motion and the other atoms' entropy are left out. None is given where a barrier is too low for the theory, or from a molecule that the method binds by under 3kT. They haven't been checked against measurements, and aren't rates of growth or etching.", "tables": [{"of": "From the gas over the saddle. It's for a free site and an ideal gas at 1 Torr, and holds while adsorbed molecules mostly desorb again. None is given where they would mostly fill the site. ", "rates": [{"celsius": 25, "log10_per_second": {"r²SCAN+rVV10": 0.1, "HSE06-D3(BJ)": -0.3, "rev-vdW-DF2": -0.8, "RPBE": -12.8}, "spread_in_decades": 0.9}, {"celsius": 250, "log10_per_second": {"r²SCAN+rVV10": 0.5, "HSE06-D3(BJ)": 0.3, "rev-vdW-DF2": 0.0, "RPBE": -6.8}, "spread_in_decades": 0.5}, {"celsius": 600, "log10_per_second": {"r²SCAN+rVV10": 1.0, "HSE06-D3(BJ)": 0.9, "rev-vdW-DF2": 0.7, "RPBE": -3.4}, "spread_in_decades": 0.3}]}, {"of": "From intermediate 1 over the saddle. The molecule can desorb instead, so this doesn't rank gases by how readily they react. ", "rates": [{"celsius": 25, "log10_per_second": {"r²SCAN+rVV10": 3.2, "HSE06-D3(BJ)": 2.3, "rev-vdW-DF2": 5.7, "RPBE": null}, "spread_in_decades": 3.4}, {"celsius": 250, "log10_per_second": {"r²SCAN+rVV10": 7.0, "HSE06-D3(BJ)": 6.5, "rev-vdW-DF2": 8.4, "RPBE": null}, "spread_in_decades": 1.9}, {"celsius": 600, "log10_per_second": {"r²SCAN+rVV10": 9.0, "HSE06-D3(BJ)": 8.7, "rev-vdW-DF2": 9.9, "RPBE": null}, "spread_in_decades": 1.2}]}, {"of": "Backwards from the path's end over the saddle.", "rates": [{"celsius": 25, "log10_per_second": {"r²SCAN+rVV10": 8.9, "HSE06-D3(BJ)": 8.6, "rev-vdW-DF2": 8.9, "RPBE": 6.4}, "spread_in_decades": 0.3}, {"celsius": 250, "log10_per_second": {"r²SCAN+rVV10": 10.2, "HSE06-D3(BJ)": 10.0, "rev-vdW-DF2": 10.2, "RPBE": 8.8}, "spread_in_decades": 0.2}, {"celsius": 600, "log10_per_second": {"r²SCAN+rVV10": 10.9, "HSE06-D3(BJ)": 10.8, "rev-vdW-DF2": 10.9, "RPBE": 10.0}, "spread_in_decades": 0.1}]}]}, "notes": ["Where two minima follow each other on the path, the saddle between them wasn't located. They can differ in conformation or in bonding."], "states": {"about": "All of these are r²SCAN+rVV10's, unless a key names another method. An atom's number is its place in the cell, and a bonded neighbour is any atom within about 1.3 times the sum of the covalent radii, which at a saddle can be a mere contact. Energies count from the surface before the step, with any arriving gas far away. An imaginary wavenumber is from DFT's curvature along a direction that the optimiser's model gave, so its size is roughly a lower limit. A slab's gap and edges are those of the whole thin slab at its k-points, surface states and underside included, so they aren't the material's own. Those points omit Γ, so they can overstate even the slab's gap, and serve only to compare states. Where a molecule has no bound empty level, its LUMO is a state of its box. The dipole is the whole cell's, and is positive where its positive end is on top. Bader's charges are from VASP's smooth valence density, in basins that critic2 found, and in tests lay up to 0.23 e from those of our DFT code (about 6% of Si's, and 10% of H's). ", "in_order": [{"state": "the surface before the step", "is": "a minimum", "bonded_neighbours_Å": {"In53": "As38 2.59, As50 2.60, As58 2.61", "Ga55": "As58 2.42, As46 2.43, As49 2.43"}, "bader_charges_e": {"In53": 0.72, "Ga55": 0.64}, "gap_eV": {"r²SCAN+rVV10": 1.64, "HSE06-D3(BJ)": 1.97}, "band_edges_from_the_vacuum_eV": {"r²SCAN+rVV10": {"highest_filled": -5.39, "lowest_empty": -3.75}, "HSE06-D3(BJ)": {"highest_filled": -5.54, "lowest_empty": -3.56}}, "dipole_e_Å": 0.0}, {"state": "the arriving gas", "is": "a molecule of PF₃", "lengths_Å": {"F62–P61": 1.57}, "bonded_neighbours_Å": {"P61": "F62 1.57, F63 1.57, F64 1.57", "F62": "P61 1.57"}, "bader_charges_e": {"P61": 2.4, "F62": -0.8}, "homo_lumo_gap_eV": {"r²SCAN+rVV10": 7.1, "HSE06-D3(BJ)": 8.04}}, {"state": "the path's start", "is": "a minimum", "energy_eV": -0.49, "lengths_Å": {"F62–P61": 1.55, "Ga55–F62": 3.38, "In53–P61": 4.91}, "other_bonds_since_the_reactants": "Ga55–P61 formed"}, {"state": "intermediate 1", "is": "a minimum", "energy_eV": -0.53, "lengths_Å": {"F62–P61": 1.55, "Ga55–F62": 3.37, "In53–P61": 5.44}, "bonded_neighbours_Å": {"In53": "As38 2.59, As58 2.60, As50 2.61", "Ga55": "As46 2.44, As58 2.46, As49 2.47, P61 2.63", "P61": "F63 1.55, F62 1.55, F64 1.56, Ga55 2.63", "F62": "P61 1.55"}, "bader_charges_e": {"In53": 0.71, "Ga55": 0.67, "P61": 2.4, "F62": -0.79, "sum over the atoms from the gas": 0.0}, "gap_eV": {"r²SCAN+rVV10": 1.66, "HSE06-D3(BJ)": 1.99}, "dipole_e_Å": 0.08, "other_bonds_since_the_reactants": "Ga55–P61 formed"}, {"state": "the saddle", "is": "a saddle", "energy_eV": 0.02, "lengths_Å": {"F62–P61": 2.49, "Ga55–F62": 1.84, "In53–P61": 4.77}, "bonded_neighbours_Å": {"In53": "As58 2.57, As38 2.61, As50 2.61", "Ga55": "F62 1.84, As58 2.45, As49 2.48, As46 2.55", "P61": "F64 1.58, F63 1.60, As60 2.40", "F62": "Ga55 1.84"}, "bader_charges_e": {"In53": 0.75, "Ga55": 1.01, "P61": 1.75, "F62": -0.75, "sum over the atoms from the gas": -0.61}, "gap_eV": {"r²SCAN+rVV10": 1.61, "HSE06-D3(BJ)": 1.98}, "dipole_e_Å": -0.25, "other_bonds_since_the_reactants": "As60–P61 formed"}, {"state": "the path's end", "is": "a minimum", "energy_eV": -0.16, "lengths_Å": {"F62–P61": 2.9, "Ga55–F62": 1.82, "In53–P61": 4.86}, "bonded_neighbours_Å": {"In53": "As58 2.57, As38 2.61, As50 2.61", "Ga55": "F62 1.82, As58 2.46, As46 2.50, As49 2.51", "P61": "F64 1.60, F63 1.60, As60 2.39", "F62": "Ga55 1.82"}, "bader_charges_e": {"In53": 0.75, "Ga55": 1.03, "P61": 1.7, "F62": -0.76, "sum over the atoms from the gas": -0.69}, "gap_eV": {"r²SCAN+rVV10": 1.63, "HSE06-D3(BJ)": 2.0}, "dipole_e_Å": -0.15, "other_bonds_since_the_reactants": "As60–P61 formed"}]}, "structures": {"about": "Positions in Å of the reacting groups and the atoms that hold them, with the vacuum along +z. The minima and saddles are r²SCAN+rVV10's. The slab is periodic in its plane, so two bonded atoms may be printed a cell apart.", "the path's start": "As38 2.53 3.52 12.49; As46 6.08 1.02 12.63; As49 9.48 2.60 14.81; As50 2.67 7.39 14.79; In53 3.66 5.04 14.26; Ga55 7.08 2.52 14.27; As58 6.14 4.69 14.97; As60 2.79 -0.14 14.97; P61 6.35 1.67 16.63; F62 7.16 2.52 17.65; F63 4.91 2.03 17.09; F64 6.49 0.28 17.30", "the saddle": "As38 2.55 3.53 12.50; As46 6.12 1.11 12.77; As49 9.54 2.75 14.85; As50 2.67 7.38 14.78; In53 3.70 5.03 14.31; Ga55 7.08 2.57 14.62; As58 6.17 4.81 15.02; As60 2.59 -0.39 14.68; P61 4.45 0.58 15.84; F62 6.66 1.68 16.17; F63 3.92 2.08 15.90; F64 4.16 0.22 17.35", "the path's end": "As38 2.52 3.55 12.52; As46 6.13 1.08 12.65; As49 9.43 2.70 14.87; As50 2.66 7.39 14.79; In53 3.69 5.03 14.33; Ga55 6.96 2.44 14.56; As58 6.14 4.72 15.03; As60 2.62 -0.35 14.62; P61 3.58 0.71 16.54; F62 6.32 1.36 15.88; F63 3.52 2.21 16.01; F64 2.20 0.77 17.35"}, "run_times": ["search for the step's paths with the learned potential PET-MAD and D3(BJ) (64 atoms): 475 s on 16 vCPUs (Intel Xeon).", "starts for a second search with the learned potential PET-MAD and D3(BJ) (64 atoms): 192 s on 8 vCPUs (AMD EPYC).", "searches for saddles and their ends with a learned potential, and not DFT (64 atoms): 54 s on one shared H100.", "single points on a second search's paths with the learned potential PET-MAD and D3(BJ) (64 atoms): 46 s on 4 vCPUs (AMD EPYC).", "r²SCAN+rVV10 relaxation in VASP, with the learned potential PET-MAD choosing the steps, 8 runs (60 to 64 atoms): 708 to 1,318 s each on 32 vCPUs (AMD EPYC, Intel Xeon).", "r²SCAN+rVV10 single point in VASP, after a rough start in RPBE, 12 runs (60 to 64 atoms): 1,201 to 2,637 s each on 32 vCPUs (AMD EPYC, Intel Xeon).", "r²SCAN+rVV10 relaxation of a molecule in VASP, with the learned potential PET-MAD choosing the steps (4 atoms): 199 s on 8 vCPUs (Intel Xeon).", "r²SCAN+rVV10 single point of a molecule in VASP, after a rough start in RPBE (4 atoms): 167 s on 8 vCPUs (AMD EPYC).", "r²SCAN+rVV10 search for saddles and their ends in VASP, with the learned potential PET-MAD choosing the steps (64 atoms): 63,829 s on 32 vCPUs (Intel Xeon).", "rev-vdW-DF2 single point in VASP, after a rough start in RPBE, 5 runs (60 to 64 atoms): 857 to 1,228 s each on 32 vCPUs (AMD EPYC, Intel Xeon).", "RPBE single point in VASP, after a rough start in RPBE, 5 runs (60 to 64 atoms): 456 to 907 s each on 32 vCPUs (AMD EPYC, Intel Xeon).", "HSE06-D3(BJ) single point in VASP, after a rough start in RPBE, 5 runs (60 to 64 atoms): 8,126 to 25,447 s each on 32 vCPUs (AMD EPYC, Intel Xeon).", "rev-vdW-DF2 single point of a molecule in VASP, after a rough start in RPBE (4 atoms): 34 s on 8 vCPUs (AMD EPYC).", "RPBE single point of a molecule in VASP, after a rough start in RPBE (4 atoms): 20 s on 8 vCPUs (AMD EPYC).", "HSE06-D3(BJ) single point of a molecule in VASP, after a rough start in RPBE (4 atoms): 28 s on 8 vCPUs (AMD EPYC).", "r²SCAN+rVV10 force constants by finite differences in VASP, 4 runs (60 to 64 atoms): 7,947 to 17,264 s each on 32 vCPUs (AMD EPYC, Intel Xeon).", "r²SCAN+rVV10 force constants by finite differences in VASP (4 atoms): 601 s on 8 vCPUs (AMD EPYC)."]}